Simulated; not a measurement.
{"formula": "Y3Zr2N4", "space_group": "P-3m1", "property": "optical response and colour of a metal", "method": {"name": "r²SCAN+rVV10", "program": "dft", "known_error": "In our tests on 21 metals, its reflectance near 633 nm missed the measured one by 4 percentage points in the median, but by 19 to 28 in copper, TiN and AuAl₂, and in an earlier test by 38 in VN."}, "notes": ["The spectrum is that of independent particles, without local fields or spin–orbit coupling. The free electrons' damping isn't calculated, but taken as 0.1 eV. The transitions between bands are smeared by 0.1 eV, and their lifetimes, which would smooth peaks and dips, are left out.", "A reflectance is a flat surface's at normal incidence, and the colour is that of its mirror reflection in daylight. They and ε are means over polarisations. The film is free-standing and has that mean ε, and the sunlight is AM1.5G. The sphere is far smaller than the wavelength, and a value for a range is a mean over photon energy. The dip is the lowest clear local minimum from 390 to 750 nm, and its place is only rough.", "These are the figures of the magnetic order that is given, and can change much with that order. The plasma energy and colour can be far off if the moments are false. Local fields would change ε most for light polarised perpendicular to its layers.", "The lowest plasmon is taken as the first energy at which ε₁ rises through zero with an ε₂ under 2, or under 5 if that zero is sharp. The strongest peak of energy loss can lie far higher. Over 8 eV ε₁ often grazes zero, so the plasmon can be many eV wide, and another zero could have counted. Its energy hasn't been tested against measurement."], "caution": "The crystal's structure or ground state is in some doubt; see the notes after the results.", "structure": {"cell": {"a": 3.352, "c": 13.969}, "sites": [["Y", "1a", 0, 0, 0], ["Y", "2d", "1/3", "2/3", 0.386], ["Zr", "2d", "1/3", "2/3", 0.8037], ["N", "2c", 0, 0, 0.2848], ["N", "2d", "1/3", "2/3", 0.1033]], "relaxed_in": "r²SCAN+rVV10", "starting_structure": "a calculated one from the Alexandria database"}, "values": {"unscreened_plasma_energy_of_free_electrons_eV": 3.16, "least_unscreened_plasma_energy_over_polarisations_eV": 1.81, "polarisation_of_plasmon_and_onset": "across c", "lowest_plasmon_eV": 14.03, "interband_onset_eV": null, "reflectance_percent": {"450 nm": 28, "550 nm": 55, "633 nm": 56, "650 nm": 57}, "permittivity_at_633_nm": {"ε1": -4.5, "ε2": 9.8}, "dip_in_reflectance": {"wavelength_nm": 390, "reflectance_percent": 14}, "interband_ε2": {"0.5 eV": 43, "0.75 eV": 42, "1 eV": 29, "1.25 eV": 29, "1.5 eV": 18, "2 eV": 9.6, "3 eV": 2.7, "5 eV": 4.1}, "plasmonic_quality_−ε1/ε2_at_633_nm": 0.46, "colour_CIELAB": {"L*": 78, "a*": -9, "b*": 27, "C*": 28}, "sunlight_absorbed_by_an_opaque_piece_percent": 44, "daylight_through_a_10_nm_film_percent": 48, "width_of_hyperbolic_range_eV": 0.0, "absorption_of_a_small_sphere_in_water_um2_per_um3": {"400 to 700 nm": 38, "700 to 1350 nm": 6.4}, "mean_interband_ε2_from_800_to_2500_nm": 33}, "ground_state": {"method": "r²SCAN+rVV10", "program": "dft", "energy_above_hull_meV_per_atom": 44, "magnetic_order": "antiferromagnetic"}, "notes_on_the_results": {"notes": ["The free electrons' plasma energy is 3.16 eV (3.7 across c and 1.8 along c). The plasmon is given for light polarised across c, where the crystal conducts best. That polarisation's ε₁ first rises through zero at 2.72 eV, but with an ε₂ of 2.7 that is too damped to count as a plasmon. With such a loss a zero counts only if its width is under a fifth of its energy, and this one's width is 0.58 eV. The lowest zero that is sharp, or has little loss, is the plasmon at 14.03 eV. By axis, the lowest plasmons are: none under 8 eV (a zero at 2.72 eV is too damped) across c and 3.01 eV (a zero at 0.19 eV is too damped) along c.", "Up to 8 eV, the mean ε₂ of the transitions between bands has a local peak of 46 at 0.6 eV. For light polarised across c, the ε₂ of the transitions between bands is already over 1 at 0.3 eV, the lowest energy that is looked at, so no onset is given. A clear window, in which it stays under 1 just above the plasmon, is looked for only where the plasmon lies under 5 eV.", "At 633 nm, depending on the polarisation, it reflects 57% across c and 54% along c, a contrast of 3 points.", "Between 0.5 and 5 eV, a small sphere of it in water absorbs with its most prominent peak at 2.56 eV, where its cross-section for each volume is 62 μm² per μm³ and ε is −4.0 + 4.0i for the polarisation that absorbs most. The sphere's plasmon needs ε₁ near −3.5 and a small ε₂.", "From 0.3 eV, the lowest energy that is looked at, to 1.27 eV, ε₁ is negative for one polarisation and positive for another, and that is the widest of several such stretches. But to count as hyperbolic it has to be larger in size than ε₂ in both, and no such range is 0.05 eV wide. Within that stretch it comes nearest at 0.40 eV, where ε is −26 + 57i across c and 15 + 34i along c.", "The remaining notes are on the crystal's structure and ground state.", "Only some starts reach its moments, and DFT often gives such a metal moments that the real one lacks, so this one's may not be real."]}, "run_times": {"this_property": ["r²SCAN+rVV10 single point with independent-particle optics (9 atoms, 900 k-points, 67 empty bands, spin-polarised): 13 min on 16 vCPUs (AMD EPYC)."]}}